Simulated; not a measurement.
{"formula": "La2Pd6BSb", "space_group": "R-3m", "property": "relaxed structure and formation energy", "method": {"name": "r²SCAN", "program": "dft", "known_error": "On alloys and other crystals with few anions or none in our tests, it missed measured formation enthalpies by 0.05 eV per atom and volumes by 1.5% on average. Its competing phases and elements may have used any of our builds. Put on one zero, their energies agreed within 0.13 meV per atom in nine of ten, but about one magnetic run in fifty ended in another state."}, "notes": ["A learned potential took the relaxation's first steps, and DFT finished it. No distortion of lower symmetry was looked for, except any that an order of spins or orbitals brings, so the crystal may be unstable against one.", "The values with spin–orbit coupling rest on a further run, with no atom moved. All the others leave it out.", "The hull is built from a list of measured and predicted phases of these elements, in the same method. Most of those were relaxed by a learned potential and then loosely by DFT, which in a few left the potential's cell as it was.", "In our tests the cohesive energies of 22 transition metals missed by 0.4 eV per atom on average, and a compound carries its elements' errors in proportion.", "The states at the Fermi level are averaged over about 0.1 eV.", "Our list of phases has no other structure of this formula, so none was compared."], "values": {"formation_energy_eV_per_atom": -0.79, "energy_above_hull_meV_per_atom": 27, "cohesive_energy_eV_per_atom": 4.91, "band_gap_eV": 0.0, "states_at_fermi_level_per_eV_per_atom": 0.27, "unenhanced_sommerfeld_coefficient_mJ_per_K2_per_mol_of_atoms": 0.65, "density_g_per_cm3": 8.95, "volume_Å3_per_atom": 19.46, "magnetic_order": "none", "formation_energy_with_spin_orbit_eV_per_atom": -0.787, "band_gap_with_spin_orbit_eV": 0.0, "states_at_fermi_level_with_spin_orbit_per_eV_per_atom": 0.28, "dimensions_of_bonding": 3, "is_polar": false, "nearest_neighbours_Å": {"Pd–B": 2.07, "Pd–Sb": 2.71, "La–Pd": 3.03}, "neighbours": {"La": "12 Pd (6 at 3.03, 3 at 3.66 and 3 at 3.82 Å) and 3 Sb at 3.58 Å", "Pd": "1 B at 2.07 Å, 1 Sb at 2.71 Å, 6 Pd (2 at 2.86 and 4 at 2.93 Å) and 4 La (2 at 3.03, 1 at 3.66 and 1 at 3.82 Å)", "B": "6 Pd at 2.07 Å [BPd₆ octahedron]", "Sb": "6 Pd at 2.71 Å and 6 La at 3.58 Å [distorted icosahedron]"}, "lowest_mixture_of_other_formulas": [{"formula": "LaPd4B", "space_group": "Pnma", "share_of_atoms": 0.6, "formation_energy_eV_per_atom": -0.677, "structure_is_by_analogy": true}, {"formula": "LaPd4Sb", "space_group": "Cmmm", "share_of_atoms": 0.2, "formation_energy_eV_per_atom": -0.788, "structure_is_by_analogy": true}, {"formula": "LaPdSb", "space_group": "P6_3/mmc", "share_of_atoms": 0.2, "formation_energy_eV_per_atom": -1.268, "structure_is_from": "the Materials Project"}], "energy_above_that_mixture_meV_per_atom": 27}, "structure": {"cell": {"a": 5.796, "c": 20.06}, "sites": [["La", "6c", 0, 0, 0.2303], ["Pd", "18h", 0.1646, 0.8354, 0.6071], ["B", "3a", 0, 0, 0], ["Sb", "3b", 0, 0, 0.5]], "relaxed_in": "r²SCAN", "before_relaxation": {"source": "a calculated one from the Alexandria database", "space_group": "R-3m", "cell": {"a": 5.856, "c": 20.032}, "sites": [["La", "6c", 0, 0, 0.2302], ["Pd", "18h", 0.1646, 0.8354, 0.6068], ["B", "3a", 0, 0, 0], ["Sb", "3b", 0, 0, 0.5]]}}, "notes_on_the_results": {"notes": ["The formation energy is relative to double hcp La, fcc Pd (ferromagnetic in r²SCAN, unlike the real metal; the moments lower that metal by about 10 meV per Pd atom), α-rhombohedral B and rhombohedral Sb.", "No lower state came from starting with parallel spins.", "It has no gap, as the valence and conduction bands overlap, by at least 0.40 eV.", "With spin–orbit coupling it has no gap, as the valence and conduction bands overlap by at least 0.39 eV. Without it there is none, as they overlap by at least 0.40 eV. The two overlaps come from different k-points, so a change in them needn't all be the coupling's."]}, "run_times": {"relaxation_and_ground_state": ["The learned potential PET-MAD, first guess at the structure, which DFT may not use (10 atoms): 13 s on 4 vCPUs (AMD EPYC).", "r²SCAN single point, 5 runs (10 atoms): from 10 s (196 k-points, light settings) to 24 s (675 k-points) on 4 vCPUs (AMD EPYC), summing to 79 s.", "r²SCAN relaxation (10 atoms, 108 k-points, 6 steps): 17 s on 4 vCPUs (AMD EPYC).", "r²SCAN relaxation (10 atoms, 200 k-points, 4 steps): 7 s on 16 vCPUs (AMD EPYC).", "r²SCAN single point with band energies, 2 runs (10 atoms, 245 k-points): 14 s (bands at 154 k-points) and 21 s (bands at 437 k-points) on 16 vCPUs (AMD EPYC).", "r²SCAN single point with band energies, 2 runs (10 atoms, 245 k-points): 21 s (bands at 45 k-points) and 22 s (bands at 65 k-points) on 4 vCPUs (AMD EPYC).", "r²SCAN single point with density of states (10 atoms, 108 k-points, 864-point k-mesh for the density of states): 21 s on 4 vCPUs (AMD EPYC).", "r²SCAN+SOC single point with density of states (10 atoms, 108 k-points, 864-point k-mesh for the density of states): 20 s on 16 vCPUs (AMD EPYC).", "r²SCAN+SOC single point with band energies (10 atoms, 108 k-points, bands at 11 k-points): 13 s on 16 vCPUs (AMD EPYC).", "Together these used 32 vCPU-minutes."]}}